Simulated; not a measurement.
{"formula": "NaCdMnCl5", "space_group": "C2/c", "property": "effective masses", "method": {"name": "r²SCAN+U+rVV10 without spin–orbit coupling or phonons, as the bare bands' conductivity masses, averaged over each edge's carriers at 300 K", "program": "The DFT code and BoltzTraP2 26.3.1"}, "notes": ["A carrier's mass is the harmonic mean over directions.", "The distance to the next band is the least at one k-point, among the states within 0.1 eV of the edge.", "The moments are held in their order, which a real crystal may have lost at 300 K. Another order, even of nearly the same energy, can halve or double a heavy mass.", "These masses can depend strongly on the U, and with the same U two codes differed by a quarter in one of our tests. Real carriers in such a crystal may hop as small polarons, which are left out.", "The remaining notes are on the crystal's structure and ground state.", "In our tests on five chlorides and bromides, the gap in r²SCAN with a U was up to 1.5 eV too narrow.", "r²SCAN+U+rVV10 can choose the wrong magnetic order, or give one to a crystal that really has none."], "caution": "Some of these results are doubtful; see the notes after them.", "values": {"electron_mass_mₑ": 0.52, "electron_masses_by_direction_mₑ": {"at 3° from [10−1]": 0.45, "along b": 0.55, "at 9° from [101]": 0.56}, "electron_density_of_states_mass_mₑ": 0.5, "effective_density_of_conduction_states_at_300_K_per_cm3": 9e+18, "distance_to_the_next_conduction_band_of_its_spin_eV": 0.57, "hole_mass_mₑ": 6.3, "hole_masses_by_direction_mₑ": {"along [101]": 2.9, "at 6° from [10−1]": 12, "along b": 21}, "hole_density_of_states_mass_mₑ": 8.1, "effective_density_of_valence_states_at_300_K_per_cm3": 5.8e+20, "distance_to_the_next_valence_band_of_its_spin_eV": 0.0}, "structure": {"cell": {"a": 8.357, "b": 11.44, "c": 9.212, "beta": 112.01}, "sites": [["Na", "4e", 0, 0.3511, 0.25], ["Cd", "4a", 0, 0, 0], ["Mn", "4e", 0, 0.6846, 0.25], ["Cl", "4e", 0, 0.0995, 0.25], ["Cl", "8f", 0.1487, 0.1957, 0.6346], ["Cl", "8f", 0.1739, 0.4398, 0.9531]], "relaxed_in": "r²SCAN+U+rVV10 (U = 1.7 eV on Mn)", "starting_structure": "a calculated one from the Alexandria database"}, "ground_state": {"method": "r²SCAN+U+rVV10", "program": "dft", "energy_above_hull_meV_per_atom": 69, "magnetic_order": "antiferromagnetic"}, "notes_on_the_results": {"notes": ["The magnetic cell is twice as large as the crystal's primitive cell. That folds the bands, so the next band can be the same one, brought from another wavevector."], "on_the_method": {"known_error": "We have no test on magnets or on bands as narrow as its holes', whose masses depend strongly on the functional and the U, and whose real carriers often hop as small polarons."}}, "run_times": {"this_property": ["r²SCAN+U+rVV10 single point with band energies, 7 runs (32 atoms, 48 k-points, spin-polarised): from 65 s (bands at 26 k-points) to 5.8 min (bands at 178 k-points) on 16 vCPUs, summing to 28 min.", "BoltzTraP2, band interpolation and Boltzmann transport (32 atoms, 20 bands, 440 irreducible k-points): 8 s on 4 vCPUs (AMD EPYC).", "Together these used 7.6 vCPU-hours."]}}